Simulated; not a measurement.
{"formula": "HgAuUTe3", "space_group": "Cmcm", "property": "electric field gradients and quadrupole couplings", "method": {"name": "r²SCAN+rVV10", "program": "dft", "known_error": "These runs use the DFT code's usual PAW data, as the ground state did."}, "notes": ["The gradients are for atoms at rest. Vzz is the tensor's principal value of largest size. A coupling is the size of eQVzz/h, for the isotope's tabulated quadrupole moment Q (Stone, IAEA, INDC(NDS)-0833, 2021). A site's number counts its element's sites in the structure's order.", "Spin–orbit coupling is left out, which can move the gradients at and beside Hg, Au, U and Te. In our tests it moved some heavy elements' by next to nothing, and Bi's in Bi₂Se₃ by over half.", "We haven't compared a gradient at Hg with measurement, so the known error doesn't cover it.", "The gradients are those of the magnetic state, whose order, uneven filling of the orbitals or slight distortion can give a site a gradient or an asymmetry that the structure's symmetry forbids. Where it makes a site's atoms differ, the largest is given. An NQR line leaves out the hyperfine field of that order, which would split it.", "The remaining notes are on the crystal's structure and ground state.", "A partly filled 5f shell has several states in r²SCAN, and a calculation can end in one that is up to 0.1 eV per atom above the lowest, with another gap and another ranking of the magnetic orders. In our tests, r²SCAN's volumes for metals with moments on uranium ran from 4% too small to 7% too large.", "DFT can miss strong correlation in the 5f bands of uranium, so the real states at the Fermi level may be quite different.", "r²SCAN+rVV10 can give a metal moments that are too large, or that the real one lacks, and can choose the wrong order."], "caution": "Some of these results are doubtful; see the notes after them.", "values": {"sites": {"Hg": {"Vzz_1e21_V_per_m2": 4.8, "asymmetry": 0.82, "isotope": "201Hg", "quadrupole_coupling_size_MHz": 44.9, "highest_NQR_line_MHz": 24.8}, "Au": {"Vzz_1e21_V_per_m2": -13.9, "asymmetry": 0.69, "Vzz_axis": "along c", "isotope": "197Au", "quadrupole_coupling_size_MHz": 183, "highest_NQR_line_MHz": 98.8}, "U": {"Vzz_1e21_V_per_m2": null}, "Te1": {"Vzz_1e21_V_per_m2": -41.1, "asymmetry": 0.03}, "Te2": {"Vzz_1e21_V_per_m2": 27.6, "asymmetry": 0.22}}}, "structure": {"cell": {"a": 4.151, "b": 15.183, "c": 11.051}, "sites": [["Hg", "4c", 0, 0.2509, 0.25], ["Au", "4c", 0, 0.5286, 0.25], ["U", "4a", 0, 0, 0], ["Te", "4c", 0, 0.9055, 0.25], ["Te", "8f", 0, 0.3571, 0.5593]], "relaxed_in": "r²SCAN+rVV10", "starting_structure": "a calculated one from the Alexandria database"}, "ground_state": {"method": "r²SCAN+rVV10", "program": "dft", "energy_above_hull_meV_per_atom": 89, "magnetic_order": "ferromagnetic", "kind_of_order_is_decided_in_this_method": false}, "notes_on_the_results": {"notes": ["In 10²¹ V/m², Vzz comes out as −13.6 (asymmetry 0.16) at U. That isn't given as a value, since the f shell may be partly filled, and this calculation can't be relied on for which of its orbitals are filled.", "By Löwdin's projections in the DFT code, Au's d orbitals hold 9.65 electrons, and dxy + dx²−y² − (dxz + dyz)/2 − dz² is +0.03, with z along the axis of Vzz. These counts move charge from anions to cations, so they compare only between sites with like neighbours, and to about 0.03 electron. A positive imbalance makes Vzz more positive, but uneven p orbitals, which aren't counted, often outweigh it.", "The gradient at Au is less sure than the known error says. Those of linear gold(I) were 11 to 38% too small, and those of square-planar gold(III) up to 1.9 mm/s off, most of all where the measured one is near zero.", "At Hg, Te1 and Te2, a coarser mesh of k-points may change the gradient by up to a quarter, or by 0.04 × 10²¹ V/m² where it is small.", "Where the asymmetry is near 1, Vzz's sign and axis say little.", "The remaining notes are on the crystal's structure and ground state.", "The ground state's moments on uranium are the spins alone, without the orbital moments that spin–orbit coupling brings. The real moments on uranium, and their order, may be quite different, and in many such metals they vanish.", "The magnetic order is undecided, since the lowest states are too close to rank with confidence."]}, "run_times": {"this_property": ["r²SCAN+rVV10 single point with electric field gradients (12 atoms, 600 k-points, spin-polarised): 3.0 min on 16 vCPUs (Intel Xeon).", "r²SCAN+rVV10 single point with electric field gradients on a coarser k-mesh as a check (12 atoms, 288 k-points, spin-polarised): 1.9 min on 16 vCPUs (Intel Xeon).", "r²SCAN+rVV10 single point (12 atoms, 320 k-points, spin-polarised): 2.9 min on 16 vCPUs (Intel Xeon).", "Together these used 2.1 vCPU-hours."]}}